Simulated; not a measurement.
{"formula": "Mg2MnN2", "space_group": "C2/m", "property": "lattice thermal conductivity", "of": {"temperature_K": 600}, "method": {"name": "the phonons' Boltzmann equation with three-phonon, four-phonon and isotope scattering but none by spins, and wave-like tunnelling between branches, on forces from r²SCAN", "program": "The DFT code, phono3py 4.13 and FourPhonon 1.3, with our own scripts for the force constants", "known_error": "In our test of r²SCAN near 300 K on 44 crystals that are bonded in three dimensions, it lay typically 13% above single crystals' measured values and 50% above polycrystals', and one in ten was off by a factor of 2. None of those was a metal or a magnet, or held hydrogen."}, "notes": ["The crystal is taken as perfectly ordered, and any mixing of its elements on one kind of site, as in a solid solution, would usually lower the conductivity, and greatly if their masses differ widely.", "The conductivity is a mean over directions, for the perfect lattice as it is at 0 K, whether or not that survives to this temperature.", "The force constants were fitted to the forces in 142 randomly displaced supercells, with Born charges found by perturbation theory with PBEsol+U, on the crystal as relaxed in that, with a U of 3.9 eV on Mn.", "The forces are those of the antiferromagnetic state that was calculated, at 0 K. Heat that the spins carry is left out, and so is their scattering of phonons. That scattering would lower the lattice's part, above all where the spins are disordered. In our test at 300 K, MnF₂, MnO and MnTe, and NiO and Fe₂O₃ with a U, came out at 0.7 to 1.4 times their measured conductivities, but Cr₂O₃ at 3.4 times.", "The strongest bonds set the cubic forces' share, which says little of a loosely held atom.", "The carriers' medians are weighted by the heat that each mode carries, and that of the free path needn't be the product of the other two. These medians follow whichever modes still carry the heat, so more scattering can raise them.", "Branches are counted from the lowest at each wavevector.", "The phonons' mesh has 990 wavevectors, and a listed mode's share of the heat is that of all its equivalent wavevectors together. The modes nearest Γ also stand for the longer waves that the mesh misses, so their shares, and those of the lowest frequencies, depend on the mesh.", "Tunnelling between branches is in the conductivity, and is left out of the shares of the heat and of the medians.", "The heat capacity and the diffusivity too are the vibrations' alone.", "Wavevectors q are in the reciprocal axes of the conventional cell.", "The remaining notes are on the crystal's structure and ground state.", "r²SCAN can choose the wrong magnetic order, or give one to a crystal that really has none."], "caution": "The crystal's structure or ground state is in some doubt; see the notes after the results.", "structure": {"cell": {"a": 9.769, "b": 4.241, "c": 6.203, "beta": 112.93}, "sites": [["Mg", "4i", 0.0114, 0, 0.2287], ["Mg", "4i", 0.3319, 0, 0.9286], ["Mn", "4i", 0.3487, 0, 0.4002], ["N", "4i", 0.1791, 0, 0.1064], ["N", "4i", 0.4972, 0, 0.7206]], "relaxed_in": "r²SCAN", "starting_structure": "a calculated one from the Materials Project"}, "values": {"conductivity_W_per_m_K": 6.3, "conductivity_by_axis_W_per_m_K": {"a": 6.2, "b": 6.7, "c": 4.9}, "principal_conductivities_W_per_m_K": [4.6, 6.7, 7.4], "isotopically_pure_conductivity_W_per_m_K": 6.3, "conductivity_in_100_nm_grains_W_per_m_K": 4.4, "conductivity_by_axis_within_one_100_nm_grain_W_per_m_K": {"a": 4.3, "b": 4.9, "c": 3.3}, "frequency_below_which_heat_is_carried_in_100_nm_grains_cm-1": {"50%": 114, "90%": 330}, "percent_of_heat_by_the_lowest_three_branches_in_100_nm_grains": 65, "lattice_thermal_diffusivity_mm2_per_s": 1.9, "isochoric_heat_capacity_MJ_per_m3_K": 3.25, "heat_carriers": {"median_free_path_nm": 26, "median_speed_km_per_s": 4.4, "median_lifetime_ps": 5.4, "percent_of_heat_capacity_that_carries_half_the_heat": 0.56}, "frequency_below_which_heat_is_carried_cm-1": {"50%": 86, "90%": 281}, "percent_of_heat_by_frequency_cm-1": {"0 to 50": 23, "50 to 100": 33, "100 to 150": 19, "150 to 200": 9, "200 to 250": 4, "250 to 300": 3, "300 to 350": 3, "350 to 400": 3, "over 400": 3}, "percent_of_heat_by_branch": {"1": 15, "2": 39, "3": 21, "4": 3, "5": 4, "6": 2, "7 to 30": 14}, "modes_that_carry_the_most_heat": [{"branch": 2, "at": "q = (0, 1/11, 0)", "equivalent_wavevectors": 2, "frequency_cm-1": 34, "speed_km_per_s": 4.7, "lifetime_ps": 89, "percent_of_heat": 4.7}, {"branch": 2, "at": "q = (1/5, 0, 0)", "equivalent_wavevectors": 2, "frequency_cm-1": 35, "speed_km_per_s": 4.7, "lifetime_ps": 79, "percent_of_heat": 4.0}, {"branch": 2, "at": "q = (0, 0, 1/9)", "equivalent_wavevectors": 2, "frequency_cm-1": 28, "speed_km_per_s": 4.4, "lifetime_ps": 86, "percent_of_heat": 3.3}, {"branch": 3, "at": "q = (1/5, 1/11, 0)", "equivalent_wavevectors": 4, "frequency_cm-1": 82, "speed_km_per_s": 7.6, "lifetime_ps": 12, "percent_of_heat": 2.6}, {"branch": 1, "at": "q = (1/5, 0, −1/9)", "equivalent_wavevectors": 2, "frequency_cm-1": 35, "speed_km_per_s": 4.5, "lifetime_ps": 55, "percent_of_heat": 2.5}, {"branch": 3, "at": "q = (0, 1/11, 1/9)", "equivalent_wavevectors": 4, "frequency_cm-1": 76, "speed_km_per_s": 7.6, "lifetime_ps": 9.1, "percent_of_heat": 2.0}, {"branch": 1, "at": "q = (0, 1/11, 0)", "equivalent_wavevectors": 2, "frequency_cm-1": 31, "speed_km_per_s": 4.4, "lifetime_ps": 39, "percent_of_heat": 1.8}, {"branch": 2, "at": "q = (1/5, 1/11, −1/9)", "equivalent_wavevectors": 4, "frequency_cm-1": 51, "speed_km_per_s": 4.8, "lifetime_ps": 18, "percent_of_heat": 1.6}], "heat_capacity_weighted_anharmonic_linewidth_percent_of_frequency": 3.2, "cubic_forces_at_classical_thermal_displacements_percent_of_harmonic": 22, "four_phonon_percent_of_heat_carrying_phonons_scattering": 14, "tunnelling_percent_of_conductivity": 7}, "ground_state": {"method": "r²SCAN", "program": "dft", "energy_above_hull_meV_per_atom": 64, "magnetic_order": "antiferromagnetic"}, "notes_on_the_results": {"notes": ["The direction of the lowest principal value lies 18° from c.", "The conductivity would be 17% higher without four-phonon scattering, and 1% lower in the relaxation-time approximation.", "Our own correction for the longest sound waves, which phono3py's mesh samples poorly, gives 14% of the conductivity.", "The grains' walls are taken to scatter every phonon. The conductivity in grains includes 0.46 W/(m K) of tunnelling, which was calculated again with the walls' scattering added to the modes' widths. The values by axis within one grain include tunnelling.", "Tunnelling isn't calculated again for the mean values without four-phonon scattering and with one isotope of each element, but is held at 0.46 W/(m K).", "By the fitted force constants, the lowest optical mode at Γ is 151 cm⁻¹, with 81% of its kinetic energy on Mn and 10% on Mg; and the lowest mode of the waves that double the cell, at the zone-boundary point q = (1, 0, 0), is 89 cm⁻¹, with 74% of its kinetic energy on Mn, 14% on Mg and 11% on N. A mode can be low because its atoms are heavy, so these shares needn't show which atom is held most loosely.", "A separate calculation of its harmonic spectrum, by frozen waves, found no imaginary mode at its own wavevectors.", "The remaining notes are on the crystal's structure and ground state.", "Without a U, the gap in r²SCAN of a compound with moments on an open d shell can be several times too narrow."]}, "run_times": {"this_property": ["Drawing of randomly displaced supercells: 1 s on 4 vCPUs (Intel Xeon).", "r²SCAN single point, 146 runs (spin-polarised): from 19 s (30 atoms, 54 k-points) to 1.8 min (50 atoms, 96 k-points) on 16 vCPUs, summing to 95 min.", "PBEsol+U single point, 6 runs (10 atoms, spin-polarised): from 7 s (45 k-points, light settings) to 40 s (360 k-points) on 4 vCPUs (Intel Xeon), summing to 1.9 min.", "PBEsol+U search for the lowest filling of the orbitals, 2 runs (10 atoms, spin-polarised, light settings): 7 s (30 k-points) and 8 s (24 k-points) on 4 vCPUs (Intel Xeon).", "PBEsol+U relaxation, 2 runs (10 atoms, spin-polarised): 9 s (144 k-points, 2 steps) and 13 s (180 k-points, 10 steps) on 16 vCPUs (AMD EPYC).", "PBEsol+U single point with band energies (10 atoms, 288 k-points, bands at 240 k-points, spin-polarised): 19 s on 16 vCPUs (AMD EPYC).", "PBEsol+U single point with band energies (10 atoms, 288 k-points, bands at 24 k-points, spin-polarised): 48 s on 4 vCPUs (Intel Xeon).", "PBEsol+U DFPT permittivity and Born charges with their ground state (10 atoms, 288 k-points, further k-points of its own for the field's response, spin-polarised): 2.2 min on 16 vCPUs (AMD EPYC).", "phono3py and FourPhonon, phonon Boltzmann transport with three-phonon scattering and randomly sampled four-phonon processes, after a fit of force constants to given forces (10 atoms, 990 three-phonon q-points): 7.9 min on 16 vCPUs (AMD EPYC).", "Together these used 28 vCPU-hours."]}}